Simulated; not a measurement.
{"formula": "Sr2Pb2ErCu3O8", "space_group": "P4/mmm", "property": "magnetic ground state among collinear orders", "method": {"name": "r²SCAN+U (U = 3 eV on Cu)", "program": "our DFT code", "known_error": "It can choose the wrong order, or give one to a crystal that really has none, and on three antiferromagnets of divalent Cu in our tests, r²SCAN with a U made the strongest coupling 1.3 to 1.9 times the measured one. Its competing phases and elements may have used one too. Put on one zero, their energies agreed within 0.13 meV per atom in nine of ten, but about one magnetic run in fifty ended in another state."}, "notes": ["The moments are spins alone, and a site's is that within a sphere whose radius is about 0.4 of its atom's shortest bond.", "A label such as Cu2 counts that element's sites, in the structure's order.", "The values with spin–orbit coupling rest on a further run, with no atom moved and the spins started along c. All the others leave it out. That run, and the one without it on the same k-points, are VASP's in r²SCAN+U, since our DFT code can't add it with our PAW files that hold 4f electrons in the core. VASP's hold them there too.", "Er is calculated as trivalent, with its 4f electrons held in the core, so their moment and levels are left out. Its PAW file is pslibrary's, regenerated with an added f projector that was set by agreement with VASP.", "VASP's runs for spin–orbit coupling didn't start from the ground state's filling of the orbitals, and with a U they may have ended in others.", "In our tests on ten oxides and oxychlorides of divalent Cu, the gap in r²SCAN with a U missed measured ones by 0.4 eV on average, and was from 1.0 too narrow to 0.4 too wide.", "The ground state's values with spin–orbit coupling are our DFT code's without it, plus the changes that VASP finds in r²SCAN+U, since our DFT code can't add it with our PAW files that hold 4f electrons in the core.", "Where Cu is beyond divalent, the gap and the moments can be false: r²SCAN with a U gave both to LaCuO₃, whose films are paramagnetic metals (Wang et al., arXiv:2504.07369, 2025)."], "caution": "Some of these results are doubtful; see the notes after them.", "structure": {"cell": {"a": 3.796, "c": 15.784}, "sites": [["Sr", "2g", 0, 0, 0.2187], ["Pb", "2h", 0.5, 0.5, 0.3858], ["Er", "1a", 0, 0, 0], ["Cu", "1b", 0, 0, 0.5], ["Cu", "2h", 0.5, 0.5, 0.1028], ["O", "2g", 0, 0, 0.3819], ["O", "2h", 0.5, 0.5, 0.2497], ["O", "4i", 0, 0.5, 0.0897]], "relaxed_in": "r²SCAN+U (U = 3 eV on Cu)", "starting_structure": "a calculated one from the Materials Project"}, "values": {"magnetic_order_without_4f_moments": "antiferromagnetic", "kind_of_order_is_decided_in_this_method": true, "net_moment_without_4f_moments_μB_per_formula_unit": 0.0, "site_moments_without_4f_moments_μB": {"Cu2": [0.59, -0.59]}, "with_spin_orbit": {"sizes_of_spin_moments_without_4f_moments_μB": {"Cu": {"from": 0.0, "to": 0.64}}}, "without_it_on_the_same_k_points": {"sizes_of_spin_moments_without_4f_moments_μB": {"Cu": {"from": 0.0, "to": 0.64}}}, "list_of_orders": [{"order": "the ground state's order (spins opposed in all of the Cu2–Cu2 pairs at 3.31 Å, all at 3.80 Å and all at 12.48 Å)", "energy_meV_per_magnetic_atom": -174}, {"order": "spins opposed in none of the Cu2–Cu2 pairs at 3.31 Å, all at 3.80 Å and all at 12.48 Å", "energy_meV_per_magnetic_atom": -169}, {"order": "spins opposed in none of the Cu2–Cu2 pairs at 3.31 Å, all at 3.80 Å and none at 12.48 Å", "energy_meV_per_magnetic_atom": -169}, {"order": "spins opposed in all of the Cu2–Cu2 pairs at 3.31 Å, half at 3.80 Å and all at 12.48 Å", "energy_meV_per_magnetic_atom": -90}, {"order": "parallel spins", "energy_meV_per_magnetic_atom": 0}]}, "ground_state": {"method": "r²SCAN+U", "program": "our DFT code", "energy_above_hull_meV_per_atom": 18}, "notes_on_the_results": {"notes": ["By their coarse meshes of k-points, the list's energies can be several meV off.", "Spins are opposed in all of the Cu2–Cu2 pairs at 3.25 Å and in all at 3.80 Å. The spins form (112) layers 1.1 to 1.5 Å apart, two up and two down. The pairs that O bridges at over 140° are Cu–O–Cu at 3.80 Å (168°), all opposed.", "This is the lowest state found from 13 collinear starts. The list's distances and energies, per magnetic atom, are from rougher runs with fewer k-points, on the structure relaxed from parallel spins. With the two compared states relaxed and with the full k-points, this state lies 180 meV per magnetic atom below parallel spins. The list leaves out further states, from −87 up. In the list, the state at 0 is a metal. The atoms that count as magnetic here are 2/3 of the Cu.", "The electrons with a U may settle in several states, and this is the lowest that a search found in this cell."]}}